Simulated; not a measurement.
{"fragment": "H2O", "formula": "H2O", "face": "ScSi(010)", "about": "Part of a network of reactions for the thermal atomic layer deposition of ScSi on itself. The slab was cut from the crystal at rev-vdW-DF2's lattice (a = 3.975, b = 9.870, c = 3.658 Å), and is 7.6 Å thick, with its lowest 50% of atoms held and Sc and Si outermost. In rev-vdW-DF2 it had the lowest surface energy of 26 endings of 9 low-index faces that aren't polar, each in its smallest cell, at chemical potentials midway between those of the film's equilibria with its two neighbouring solids. In rev-vdW-DF2's tests of this slab with Cl, CO and an adatom, a finer k-mesh than the energies' moved an energy of adsorption by up to 0.01 eV (0.6%), a wider cell (where the site was the same) by 0.007 eV (0.3%), and more held layers by 0.02 eV (1.1%), where the percentages are of those energies' mean size. Its low work function can bring the program's warning of density in the vacuum, but 7.5 Å more vacuum moved the energies of HN(CH₃)₂, CH₃ and Br by at most 0.001 eV (0.1% of their binding).", "method": "Plane-wave PAW DFT. rev-vdW-DF2 made the structures and vibrations, from starts that learned potentials proposed, and r²SCAN+rVV10, optB88-vdW and RPBE are single points on those structures. optB88-vdW is close kin to rev-vdW-DF2, so their agreement shows little, and RPBE has no dispersion, so it binds large fragments too weakly. A star marks what is adsorbed. Each fragment is alone in its cell on a clean face, where a film that grows is crowded and rough. Energies are electronic, with no zero-point energy unless they say so. The slab is Sc32Si32, with its lowest 32 atoms held, in a cell of 1.16 nm² by 25 Å, with a dipole correction. Its k-mesh is 2×2 shifted for structures and 3×3 for energies, which are extrapolated from a Gaussian smearing of 0.2 eV. Each energy had a search for lower electronic states. rev-vdW-DF2's also tested for a magnet, and the other methods have spin only where it found one. Free molecules and solids were relaxed in rev-vdW-DF2 too, in cells and meshes of their own, and each method has one cutoff for them and the slab. Atoms count as bonded within 1.22 times the sum of their covalent radii plus 0.1 Å, and hollows of different stacking aren't told apart. Wavenumbers are with the slab held still, so by the reduced mass the stretch of a bond to one of its atoms is too low, by up to about half where that atom is much the lighter.", "search": "The learned potential PET-MAD relaxed 32 starts, which were made by docking it at random sites. It then tried 16 changes to the lowest. Another learned potential relaxed 96 more starts. DFT relaxed 4 of the proposed structures.", "known_errors": ["Against 9 binding energies of H, O and small molecules on Ru, Rh and Ir, derived from measurements, the mean absolute error was 0.33 eV (29% of the mean size) in rev-vdW-DF2, 0.49 (43%) in r²SCAN+rVV10, 0.33 (29%) in optB88-vdW and 0.29 (25%) in RPBE. In rev-vdW-DF2, all of them were too strong. RPBE's error is mostly that of NH₃ and two alkanes, which it binds too weakly or not at all. In rev-vdW-DF2, 7 differences between them of over 0.2 eV (0.61 on average) were 25% off, and 100% had the right sign. So rev-vdW-DF2 missed our pass mark (0.2 eV and 25%, with differences under 50% off and 85% right in sign). Trends between faces are barely tested. No measured case had a halogen, a precursor or a large ligand, or was on Mo or a compound.", "A random 75 early fragments were searched again, about three times as hard and from another seed. In rev-vdW-DF2 that found a state over 0.1 eV lower (3% of a mean formation energy) in 6 of them, by at most 0.8 eV. The larger ones among them had had about 50 to 65 starts on PET-MAD, where later ones have 112."], "adsorption_energy_eV": {"reaction": "H2O(g) → H2O*", "rev-vdW-DF2": -0.85, "r²SCAN+rVV10": -0.93, "optB88-vdW": -0.87, "RPBE": -0.51, "range": "0.42 eV, 53% of their mean size (0.08 eV without RPBE)", "signs": "agree"}, "desorption": {"about": "Whole, by detailed balance with an ideal gas, assuming that every collision sticks with no barrier, on 15 sites a nm². It may react sooner. The adsorbate's atoms vibrate harmonically on a rigid slab, with imaginary modes and those under 50 cm⁻¹ raised to that, which understates the entropy of what is loosely bound.", "°C": [200, 300, 400], "rev-vdW-DF2_zero_point_change_on_adsorbing_eV": 0.06, "free_energy_of_adsorption_at_10_Pa_eV": {"rev-vdW-DF2": [0.21, 0.42, 0.63], "r²SCAN+rVV10": [0.14, 0.34, 0.55], "optB88-vdW": [0.19, 0.4, 0.61], "RPBE": [0.55, 0.76, 0.97]}, "log10_rate_constant_per_s": {"rev-vdW-DF2": [6.5, 8.0, 8.9], "r²SCAN+rVV10": [5.7, 7.3, 8.3], "optB88-vdW": [6.3, 7.8, 8.8], "RPBE": [10.2, 10.9, 11.5], "range": [4.5, 3.6, 3.2], "range_without_RPBE": [0.8, 0.7, 0.6]}}, "in_rev-vdW-DF2": {"bonded": "O to 1 Sc", "bonds_to_the_slab_Å": {"O1–Sc(s)": [2.28]}, "own_bonds_Å": {"O1–H2": 0.98, "O1–H3": 0.98}, "bader_charge_e": -0.09, "bader_charges_e": {"O1": -1.19, "H2": 0.55, "H3": 0.55}, "work_function_eV": {"clean": 2.93, "with_it": 2.85}, "d_band_centre_of_the_bonded_atoms_when_clean_eV": 1.38, "largest_move_of_a_slab_atom_Å": 0.06, "wavenumbers_cm-1": "54 80 254 257 435 485 1529 3451 3532", "poses_and_their_eV_above_it_on_the_structures_mesh": [["O to 1 Sc", 0.0], ["O to 1 Sc", 0.02]], "structure_Å": "O1 0.00 0.00 2.28; H2 0.17 -0.97 2.36; H3 -0.98 0.11 2.34; Sc(s) 0.36 0.36 0.06"}, "run_times": ["a search for a fragment's poses with the learned potential PET-MAD (67 atoms): 180 s on 16 vCPUs (AMD EPYC).", "relaxations with a learned potential, and not DFT (67 atoms): 8 s on one shared H100.", "rev-vdW-DF2 relaxation of a slab, 5 runs (64 to 67 atoms): 45 to 186 s each on 16 vCPUs (AMD EPYC, Intel Xeon).", "rev-vdW-DF2 single point on a slab, with a search for lower electronic states, 3 runs (64 to 67 atoms): 26 to 275 s each on 16 vCPUs (AMD EPYC, Intel Xeon).", "r²SCAN+rVV10 single point on a slab, with a search for lower electronic states, 2 runs (64 to 67 atoms): 99 to 138 s each on 16 vCPUs (AMD EPYC, Intel Xeon).", "optB88-vdW single point on a slab, with a search for lower electronic states, 2 runs (64 to 67 atoms): 34 to 58 s each on 16 vCPUs (AMD EPYC).", "RPBE single point on a slab, with a search for lower electronic states, 2 runs (64 to 67 atoms): 48 to 67 s each on 16 vCPUs (AMD EPYC, Intel Xeon).", "rev-vdW-DF2 force constants of an adsorbate by finite differences in the DFT code (67 atoms): 162 s on 16 vCPUs (AMD EPYC)."]}